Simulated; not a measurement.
{"formula": "FeP2TeO8", "space_group": "P-1", "property": "infrared spectrum", "method": {"name": "r²SCAN+U (U = 2.5 eV on Fe), from the harmonic vibrations at Γ and the Born charges, with those charges from Berry phases, and with the electronic permittivity in HSE06", "program": "dft", "known_error": "In our tests of r²SCAN on 200 measured infrared and Raman lines of 41 crystals, half of the frequencies were within 1.6% and nine in ten within 7%, soft ones worst, but no intensity was compared with a measurement; none of those tests was on a magnet."}, "notes": ["In our tests HSE06's electronic permittivity was 5% below the measured one in MnO, and 7 to 25% below PBEsol+U's in four oxides.", "By symmetry, the optical modes are 36Ag, seen in Raman spectra alone; and 33Au, seen in infrared spectra alone.", "Only a few kinds of bond are examined in naming a mode's motion, so it may also stretch others.", "The lines are at their harmonic, transverse frequencies. Stability away from Γ wasn't calculated. Intensities are areas, averaged over directions and for a mole of the formula as it's written. A relative one has the largest as 100, and is null where symmetry forbids the line. Only the main shares of the kinetic energy are given.", "The values leave out spin–orbit coupling.", "The remaining notes are on the crystal's structure and ground state.", "In our tests on oxides, the gap in r²SCAN with a U missed measured ones by 0.5 eV on average, and was about as often too wide as too narrow.", "r²SCAN+U can choose the wrong magnetic order, or give one to a crystal that really has none."], "caution": "Some of these results are doubtful; see the notes after them.", "values": {"infrared_active_lines": 33, "strongest_line_cm-1": 958, "its_intensity_km_per_mol": 1113, "total_intensity_km_per_mol": 10179, "highest_polar_longitudinal_frequency_cm-1": 1275, "lines": [{"frequency_cm-1": 44, "symmetry": "Ag", "relative_intensity": null, "raman_active": true, "kinetic_energy": "Te 53%, O 33%"}, {"frequency_cm-1": 47, "symmetry": "Ag", "relative_intensity": null, "raman_active": true, "kinetic_energy": "Te 36%, O 31%, Fe 27%"}, {"frequency_cm-1": 72, "symmetry": "Ag", "relative_intensity": null, "raman_active": true, "kinetic_energy": "O 53%, Fe 23%, P 17%"}, {"frequency_cm-1": 77, "symmetry": "Au", "relative_intensity": 1, "raman_active": false, "kinetic_energy": "O 42%, Te 20%, P 19%"}, {"frequency_cm-1": 89, "symmetry": "Ag", "relative_intensity": null, "raman_active": true, "kinetic_energy": "O 61%, Fe 16%, P 16%"}, {"frequency_cm-1": 98, "symmetry": "Ag", "relative_intensity": null, "raman_active": true, "kinetic_energy": "O 43%, Te 40%"}, {"frequency_cm-1": 99, "symmetry": "Au", "relative_intensity": 0, "raman_active": false, "kinetic_energy": "Fe 39%, O 39%"}, {"frequency_cm-1": 116, "symmetry": "Ag", "relative_intensity": null, "raman_active": true, "kinetic_energy": "Fe 43%, O 38%"}, {"frequency_cm-1": 120, "symmetry": "Au", "relative_intensity": 10, "raman_active": false, "kinetic_energy": "O 69%, Fe 19%", "motion": "turns PO₄ groups"}, {"frequency_cm-1": 127, "symmetry": "Ag", "relative_intensity": null, "raman_active": true, "kinetic_energy": "O 70%, Fe 19%", "motion": "turns PO₄ groups"}, {"frequency_cm-1": 129, "symmetry": "Au", "relative_intensity": 3, "raman_active": false, "kinetic_energy": "O 74%"}, {"frequency_cm-1": 141, "symmetry": "Ag", "relative_intensity": null, "raman_active": true, "kinetic_energy": "O 79%", "motion": "turns PO₄ groups"}, {"frequency_cm-1": 143, "symmetry": "Au", "relative_intensity": 1, "raman_active": false, "kinetic_energy": "O 66%, Fe 16%"}, {"frequency_cm-1": 147, "symmetry": "Ag", "relative_intensity": null, "raman_active": true, "kinetic_energy": "O 55%, Fe 16%, Te 15%"}, {"frequency_cm-1": 172, "symmetry": "Ag", "relative_intensity": null, "raman_active": true, "kinetic_energy": "O 62%, Fe 22%"}, {"frequency_cm-1": 182, "symmetry": "Au", "relative_intensity": 10, "raman_active": false, "kinetic_energy": "O 74%, Fe 20%", "motion": "turns PO₄ groups"}, {"frequency_cm-1": 184, "symmetry": "Au", "relative_intensity": 18, "raman_active": false, "kinetic_energy": "O 69%, Te 22%"}, {"frequency_cm-1": 198, "symmetry": "Ag", "relative_intensity": null, "raman_active": true, "kinetic_energy": "O 57%, Te 27%"}, {"frequency_cm-1": 201, "symmetry": "Au", "relative_intensity": 21, "raman_active": false, "kinetic_energy": "O 49%, Fe 24%, P 15%"}, {"frequency_cm-1": 211, "symmetry": "Ag", "relative_intensity": null, "raman_active": true, "kinetic_energy": "O 62%"}, {"frequency_cm-1": 217, "symmetry": "Au", "relative_intensity": 19, "raman_active": false, "kinetic_energy": "O 70%, P 16%"}, {"frequency_cm-1": 233, "symmetry": "Au", "relative_intensity": 6, "raman_active": false, "kinetic_energy": "O 67%, Fe 16%"}, {"frequency_cm-1": 234, "symmetry": "Ag", "relative_intensity": null, "raman_active": true, "kinetic_energy": "O 56%, Te 21%"}, {"frequency_cm-1": 252, "symmetry": "Au", "relative_intensity": 15, "raman_active": false, "kinetic_energy": "O 50%, Te 35%"}, {"frequency_cm-1": 253, "symmetry": "Ag", "relative_intensity": null, "raman_active": true, "kinetic_energy": "O 64%"}, {"frequency_cm-1": 268, "symmetry": "Au", "relative_intensity": 27, "raman_active": false, "kinetic_energy": "O 58%, Fe 19%"}, {"frequency_cm-1": 276, "symmetry": "Ag", "relative_intensity": null, "raman_active": true, "kinetic_energy": "O 62%, P 16%"}, {"frequency_cm-1": 307, "symmetry": "Ag", "relative_intensity": null, "raman_active": true, "kinetic_energy": "O 76%"}, {"frequency_cm-1": 325, "symmetry": "Au", "relative_intensity": 17, "raman_active": false, "kinetic_energy": "O 72%"}, {"frequency_cm-1": 340, "symmetry": "Ag", "relative_intensity": null, "raman_active": true, "kinetic_energy": "O 91%", "motion": "bends PO₄ groups"}, {"frequency_cm-1": 341, "symmetry": "Au", "relative_intensity": 0, "raman_active": false, "kinetic_energy": "O 87%", "motion": "bends PO₄ groups"}, {"frequency_cm-1": 346, "symmetry": "Ag", "relative_intensity": null, "raman_active": true, "kinetic_energy": "O 79%", "motion": "bends PO₄ groups"}, {"frequency_cm-1": 354, "symmetry": "Au", "relative_intensity": 5, "raman_active": false, "kinetic_energy": "O 79%"}, {"frequency_cm-1": 379, "symmetry": "Au", "relative_intensity": 4, "raman_active": false, "kinetic_energy": "O 90%", "motion": "bends PO₄ groups"}, {"frequency_cm-1": 390, "symmetry": "Ag", "relative_intensity": null, "raman_active": true, "kinetic_energy": "O 74%, Fe 17%"}, {"frequency_cm-1": 396, "symmetry": "Ag", "relative_intensity": null, "raman_active": true, "kinetic_energy": "O 76%"}, {"frequency_cm-1": 396, "symmetry": "Au", "relative_intensity": 27, "raman_active": false, "kinetic_energy": "O 70%, Fe 17%"}, {"frequency_cm-1": 457, "symmetry": "Au", "relative_intensity": 9, "raman_active": false, "kinetic_energy": "O 88%", "motion": "bends PO₄ groups"}, {"frequency_cm-1": 460, "symmetry": "Ag", "relative_intensity": null, "raman_active": true, "kinetic_energy": "O 91%", "motion": "bends PO₄ groups"}, {"frequency_cm-1": 474, "symmetry": "Ag", "relative_intensity": null, "raman_active": true, "kinetic_energy": "O 89%", "motion": "bends PO₄ groups"}, {"frequency_cm-1": 475, "symmetry": "Au", "relative_intensity": 15, "raman_active": false, "kinetic_energy": "O 91%", "motion": "bends PO₄ groups"}, {"frequency_cm-1": 536, "symmetry": "Au", "relative_intensity": 18, "raman_active": false, "kinetic_energy": "O 76%, P 23%", "motion": "bends PO₄ groups"}, {"frequency_cm-1": 547, "symmetry": "Ag", "relative_intensity": null, "raman_active": true, "kinetic_energy": "O 74%, P 25%", "motion": "bends PO₄ groups"}, {"frequency_cm-1": 554, "symmetry": "Au", "relative_intensity": 6, "raman_active": false, "kinetic_energy": "O 62%, P 32%", "motion": "bends PO₄ groups"}, {"frequency_cm-1": 558, "symmetry": "Ag", "relative_intensity": null, "raman_active": true, "kinetic_energy": "O 67%, P 27%", "motion": "bends PO₄ groups"}, {"frequency_cm-1": 564, "symmetry": "Au", "relative_intensity": 4, "raman_active": false, "kinetic_energy": "O 76%, P 20%", "motion": "bends PO₄ groups"}, {"frequency_cm-1": 574, "symmetry": "Ag", "relative_intensity": null, "raman_active": true, "kinetic_energy": "O 76%, P 21%", "motion": "bends PO₄ groups"}, {"frequency_cm-1": 580, "symmetry": "Au", "relative_intensity": 11, "raman_active": false, "kinetic_energy": "O 68%, P 29%", "motion": "bends PO₄ groups"}, {"frequency_cm-1": 582, "symmetry": "Ag", "relative_intensity": null, "raman_active": true, "kinetic_energy": "O 71%, P 26%", "motion": "bends PO₄ groups"}, {"frequency_cm-1": 636, "symmetry": "Ag", "relative_intensity": null, "raman_active": true, "kinetic_energy": "O 66%, P 31%", "motion": "bends PO₄ groups"}, {"frequency_cm-1": 637, "symmetry": "Au", "relative_intensity": 29, "raman_active": false, "kinetic_energy": "O 67%, P 30%", "motion": "bends PO₄ groups"}, {"frequency_cm-1": 670, "symmetry": "Au", "relative_intensity": 31, "raman_active": false, "kinetic_energy": "O 86%", "motion": "bends PO₄ groups"}, {"frequency_cm-1": 687, "symmetry": "Ag", "relative_intensity": null, "raman_active": true, "kinetic_energy": "O 85%", "motion": "bends PO₄ groups"}, {"frequency_cm-1": 851, "symmetry": "Au", "relative_intensity": 82, "raman_active": false, "kinetic_energy": "O 68%, P 32%", "motion": "stretches P–O antisymmetrically"}, {"frequency_cm-1": 860, "symmetry": "Ag", "relative_intensity": null, "raman_active": true, "kinetic_energy": "O 66%, P 34%", "motion": "stretches P–O antisymmetrically"}, {"frequency_cm-1": 879, "symmetry": "Ag", "relative_intensity": null, "raman_active": true, "kinetic_energy": "O 68%, P 32%", "motion": "stretches P–O antisymmetrically"}, {"frequency_cm-1": 910, "symmetry": "Au", "relative_intensity": 81, "raman_active": false, "kinetic_energy": "O 78%, P 21%", "motion": "stretches P–O"}, {"frequency_cm-1": 947, "symmetry": "Ag", "relative_intensity": null, "raman_active": true, "kinetic_energy": "O 83%, P 17%", "motion": "stretches P–O"}, {"frequency_cm-1": 958, "symmetry": "Au", "relative_intensity": 100, "raman_active": false, "kinetic_energy": "O 75%, P 24%", "motion": "stretches P–O"}, {"frequency_cm-1": 981, "symmetry": "Au", "relative_intensity": 36, "raman_active": false, "kinetic_energy": "O 87%", "motion": "stretches P–O"}, {"frequency_cm-1": 984, "symmetry": "Ag", "relative_intensity": null, "raman_active": true, "kinetic_energy": "O 88%", "motion": "stretches P–O"}, {"frequency_cm-1": 1015, "symmetry": "Ag", "relative_intensity": null, "raman_active": true, "kinetic_energy": "O 64%, P 36%", "motion": "stretches P–O antisymmetrically"}, {"frequency_cm-1": 1024, "symmetry": "Au", "relative_intensity": 80, "raman_active": false, "kinetic_energy": "O 63%, P 37%", "motion": "stretches P–O antisymmetrically"}, {"frequency_cm-1": 1074, "symmetry": "Au", "relative_intensity": 94, "raman_active": false, "kinetic_energy": "O 71%, P 29%", "motion": "stretches P–O antisymmetrically"}, {"frequency_cm-1": 1078, "symmetry": "Ag", "relative_intensity": null, "raman_active": true, "kinetic_energy": "O 70%, P 30%", "motion": "stretches P–O antisymmetrically"}, {"frequency_cm-1": 1133, "symmetry": "Au", "relative_intensity": 76, "raman_active": false, "kinetic_energy": "O 57%, P 43%", "motion": "stretches P–O antisymmetrically"}, {"frequency_cm-1": 1133, "symmetry": "Ag", "relative_intensity": null, "raman_active": true, "kinetic_energy": "O 56%, P 44%", "motion": "stretches P–O antisymmetrically"}, {"frequency_cm-1": 1177, "symmetry": "Ag", "relative_intensity": null, "raman_active": true, "kinetic_energy": "O 63%, P 37%", "motion": "stretches P–O antisymmetrically"}, {"frequency_cm-1": 1231, "symmetry": "Au", "relative_intensity": 56, "raman_active": false, "kinetic_energy": "O 62%, P 38%", "motion": "stretches P–O antisymmetrically"}]}, "structure": {"cell": {"a": 4.919, "b": 7.071, "c": 9.824, "alpha": 88.55, "beta": 82.3, "gamma": 88.82}, "sites": [["Fe", "2i", 0.0709, 0.1864, 0.2717], ["P", "2i", 0.1077, 0.7498, 0.3957], ["P", "2i", 0.3628, 0.7204, 0.9121], ["Te", "2i", 0.4121, 0.2822, 0.8037], ["O", "2i", 0.1101, 0.7498, 0.5479], ["O", "2i", 0.1812, 0.2902, 0.6373], ["O", "2i", 0.2153, 0.8826, 0.8491], ["O", "2i", 0.262, 0.5364, 0.8451], ["O", "2i", 0.2767, 0.6975, 0.0699], ["O", "2i", 0.2417, 0.9245, 0.3178], ["O", "2i", 0.3175, 0.5904, 0.3292], ["O", "2i", 0.3275, 0.2671, 0.1104]], "relaxed_in": "r²SCAN+U (U = 2.5 eV on Fe)", "starting_structure": "a calculated one from the Materials Project"}, "ground_state": {"method": "r²SCAN+U", "program": "dft", "energy_above_hull_meV_per_atom": 46, "magnetic_order": "antiferromagnetic"}, "notes_on_the_results": {"notes": ["The second strongest line, at 1074 cm⁻¹, is 94% as strong as the strongest, so a small error could make them change places.", "The Born charges, as means over directions and each element's atoms, are 2.50 for Fe, 3.72 for P, 4.63 for Te and −1.82 for O. A line's dipole needn't follow from the mean Born charges, since their principal values run from 2.27 to 4.62 for P, from 3.21 to 5.71 for Te and from −4.26 to −0.67 for O.", "The remaining notes are on the crystal's structure and ground state.", "The crystal's relaxation moved far from the starting structure."]}, "run_times": {"this_property": ["r²SCAN+U finite-difference Γ-point phonons with their ground state (48 atoms, 36 k-points, spin-polarised): 2.0 h on 16 vCPUs (AMD EPYC).", "r²SCAN+U single point with Berry-phase polarisation, 73 runs (48 atoms, 48 k-points, spin-polarised): 53 s to 4.9 min each on 16 vCPUs, summing to 2.6 h.", "HSE06 single point (48 atoms, 8 k-points, spin-polarised): 17 min on 16 vCPUs (AMD EPYC).", "HSE06 DFPT permittivity and Born charges with their ground state (48 atoms, 8 k-points, further k-points of its own for the field's response, spin-polarised): 25 min on 32 vCPUs (AMD EPYC).", "Together these used 91 vCPU-hours."]}}